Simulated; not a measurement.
{"formula": "KAuI6", "space_group": "P-1", "property": "orbital make-up of the electronic states", "method": {"name": "r²SCAN+rVV10, with Löwdin's projections of the states", "program": "our DFT code", "known_error": "In our tests on 61 crystals, our DFT code and VASP agreed within 0.05 eV on a centre and 1 point on a share nine times in ten, but another choice of orbitals often changes a share by 10 to 60% of itself, and typically moves a centre by 0.1 eV, or by 0.3 for an early metal's d and 0.7 for a metal's p."}, "notes": ["Our DFT code projects the states on free atoms' orbitals, made orthogonal by Löwdin's method, and our own script averages over energy, so counts and shares are approximate.", "A shell's centre is the mean energy of the middle 80% of its filled states, over all its element's atoms, and its marks are the means around their 10% and 90% points. Its count includes its share of the bonds, so a formally empty shell has one too.", "Energies are from the valence-band top, and states are counted down to −12 eV, or −17 for K 3p and I 5p. A shell may have gaps between its marks, so its centre is a mean and needn't be a level. Weight in a distant band can pull a mark far out, and the centre too.", "The shares of the highest filled and the lowest empty state are means over any states that are degenerate with them. Those within 0.3 eV can differ, since a flatter band nearby can outweigh that state.", "The rest of the states lies in shells that aren't named, such as most elements' outer s, or in no orbital, as between the atoms. Most metals' empty p shells aren't projected on, so their neighbours' counts and shares take in part of that weight.", "These states are calculated without spin–orbit coupling, which would split Au 5d and I 5p.", "The remaining notes are on the crystal's structure and ground state.", "With spin–orbit coupling a gap in r²SCAN+rVV10 is usually too narrow, so it needn't be nearer the real one than the gap without."], "caution": "The crystal's structure or ground state is in some doubt; see the notes after the results.", "values": {"filled_shells": {"K 3p": {"electrons_per_atom": 6.0, "centre_eV": -13.2, "lower_mark_eV": -13.3, "upper_mark_eV": -13.1}, "Au 5d": {"electrons_per_atom": 9.4, "centre_eV": -4.22, "lower_mark_eV": -5.3, "upper_mark_eV": -2.4}, "I 5p": {"electrons_per_atom": 5.2, "centre_eV": -1.77, "lower_mark_eV": -4.3, "upper_mark_eV": -0.4}}, "shares_within_0.3_eV_of_the_valence_band_top_percent": {"I 5p": 98, "Au 5d": 1, "the rest": 1}, "shares_within_0.3_eV_of_the_conduction_band_bottom_percent": {"I 5p": 76, "Au 5d": 20, "the rest": 4}, "shares_of_the_highest_filled_state_percent": {"I 5p": 98, "Au 5d": 1, "the rest": 1}, "shares_of_the_lowest_empty_state_percent": {"I 5p": 74, "Au 5d": 21, "the rest": 5}}, "structure": {"cell": {"a": 5.605, "b": 8.042, "c": 7.585, "alpha": 97.65, "beta": 105.49, "gamma": 94.06}, "sites": [["K", "1a", 0, 0, 0], ["Au", "1e", 0.5, 0.5, 0], ["I", "2i", 0.2147, 0.1161, 0.5729], ["I", "2i", 0.2588, 0.6291, 0.2346], ["I", "2i", 0.4077, 0.7542, 0.8116]], "relaxed_in": "r²SCAN+rVV10", "starting_structure": "a calculated one from the Alexandria database"}, "ground_state": {"method": "r²SCAN+rVV10", "program": "our DFT code", "energy_above_hull_meV_per_atom": 10, "magnetic_order": "none"}, "notes_on_the_results": {"notes": ["The highest energy at which K 3p holds most of the states is −13.05 eV, and the next band begins 0.25 eV above that.", "The remaining notes are on the crystal's structure and ground state.", "The crystal's relaxation moved far from the starting structure.", "In our tests on compounds of Rh, Ir, Pd, Pt or Au with oxygen or a halogen, so narrow a gap in r²SCAN+rVV10 was typically 45 to 65% narrower than HSE06's, which may itself be too wide."]}, "run_times": {"this_property": ["Our DFT code, r²SCAN+rVV10 single point with density of states (8 atoms, 96 k-points, 616-point k-mesh for the density of states): 71 s on 16 vCPUs (Intel Xeon)."]}}